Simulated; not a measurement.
{"formula": "BaLa2Sc2O7", "space_group": "P4_2/mnm", "property": "infrared spectrum", "method": {"name": "r²SCAN, from the harmonic vibrations at Γ and the Born charges", "program": "dft", "known_error": "In our tests of r²SCAN on 200 measured infrared and Raman lines of 41 crystals, half of the frequencies were within 1.6% and nine in ten within 7%, soft ones worst, but no intensity was compared with a measurement."}, "notes": ["By symmetry, the optical modes are 11A1g + 6B1g + 11B2g + 19Eg, seen in Raman spectra alone; 10A2u + 20Eu, seen in infrared spectra alone; and 4A1u + 6A2g + 11B1u + 4B2u, seen in neither.", "Only a few kinds of bond are examined in naming a mode's motion, so it may also stretch others.", "The lines are at their harmonic, transverse frequencies. Stability away from Γ wasn't calculated. Intensities are areas, averaged over directions and for a mole of the formula as it's written. A relative one has the largest as 100, and is null where symmetry forbids the line. Brackets give the direction of the field that is absorbed. Only the main shares of the kinetic energy are given.", "The remaining notes are on the crystal's structure and ground state.", "The gap in r²SCAN is typically 20 to 30% too narrow, by our tests."], "caution": "Some of these results are doubtful; see the notes after them.", "structure": {"cell": {"a": 5.824, "c": 20.665}, "sites": [["Ba", "4f", 0.2417, 0.2417, 0], ["La", "8j", 0.23, 0.23, 0.1836], ["Sc", "8j", 0.2443, 0.2443, 0.4007], ["O", "4e", 0, 0, 0.0941], ["O", "4e", 0, 0, 0.3759], ["O", "4g", 0.2814, 0.7186, 0], ["O", "8h", 0, 0.5, 0.11], ["O", "8j", 0.305, 0.305, 0.2921]], "relaxed_in": "r²SCAN", "starting_structure": "a calculated one from the Materials Project"}, "values": {"infrared_active_lines": 30, "strongest_line_cm-1": 319, "its_intensity_km_per_mol": 2133, "total_intensity_km_per_mol": 12674, "highest_polar_longitudinal_frequency_cm-1": 695, "lines": [{"frequency_cm-1": 53, "symmetry": "Eu (⊥ c)", "relative_intensity": 0, "raman_active": false, "kinetic_energy": "Ba 57%, La 20%"}, {"frequency_cm-1": 55, "symmetry": "Eg", "relative_intensity": null, "raman_active": true, "kinetic_energy": "La 75%"}, {"frequency_cm-1": 79, "symmetry": "B1g", "relative_intensity": null, "raman_active": true, "kinetic_energy": "Ba 48%, O 33%, La 17%"}, {"frequency_cm-1": 83, "symmetry": "Eu (⊥ c)", "relative_intensity": 2, "raman_active": false, "kinetic_energy": "Ba 71%, La 25%"}, {"frequency_cm-1": 85, "symmetry": "Eg", "relative_intensity": null, "raman_active": true, "kinetic_energy": "La 53%, Ba 32%"}, {"frequency_cm-1": 85, "symmetry": "A2g", "relative_intensity": null, "raman_active": false, "kinetic_energy": "Ba 66%, La 17%"}, {"frequency_cm-1": 90, "symmetry": "B2g", "relative_intensity": null, "raman_active": true, "kinetic_energy": "La 67%, Ba 16%"}, {"frequency_cm-1": 95, "symmetry": "Eu (⊥ c)", "relative_intensity": 0, "raman_active": false, "kinetic_energy": "La 52%, Ba 37%"}, {"frequency_cm-1": 96, "symmetry": "Eg", "relative_intensity": null, "raman_active": true, "kinetic_energy": "Ba 53%, La 35%"}, {"frequency_cm-1": 97, "symmetry": "B1u", "relative_intensity": null, "raman_active": false, "kinetic_energy": "Ba 70%"}, {"frequency_cm-1": 98, "symmetry": "A1g", "relative_intensity": null, "raman_active": true, "kinetic_energy": "Ba 77%, La 16%"}, {"frequency_cm-1": 104, "symmetry": "B2g", "relative_intensity": null, "raman_active": true, "kinetic_energy": "Ba 76%, La 17%"}, {"frequency_cm-1": 109, "symmetry": "B1g", "relative_intensity": null, "raman_active": true, "kinetic_energy": "Ba 49%, La 27%, O 23%"}, {"frequency_cm-1": 111, "symmetry": "A1u", "relative_intensity": null, "raman_active": false, "kinetic_energy": "La 87%"}, {"frequency_cm-1": 113, "symmetry": "A2g", "relative_intensity": null, "raman_active": false, "kinetic_energy": "La 49%, Ba 31%, O 19%"}, {"frequency_cm-1": 116, "symmetry": "B2u", "relative_intensity": null, "raman_active": false, "kinetic_energy": "La 86%"}, {"frequency_cm-1": 118, "symmetry": "B1u", "relative_intensity": null, "raman_active": false, "kinetic_energy": "La 94%"}, {"frequency_cm-1": 121, "symmetry": "A1g", "relative_intensity": null, "raman_active": true, "kinetic_energy": "La 76%, Ba 19%"}, {"frequency_cm-1": 122, "symmetry": "A2u (∥ c)", "relative_intensity": 15, "raman_active": false, "kinetic_energy": "Ba 74%"}, {"frequency_cm-1": 131, "symmetry": "B1g", "relative_intensity": null, "raman_active": true, "kinetic_energy": "La 52%, O 45%"}, {"frequency_cm-1": 137, "symmetry": "Eu (⊥ c)", "relative_intensity": 0, "raman_active": false, "kinetic_energy": "La 87%"}, {"frequency_cm-1": 140, "symmetry": "A2u (∥ c)", "relative_intensity": 0, "raman_active": false, "kinetic_energy": "La 90%"}, {"frequency_cm-1": 141, "symmetry": "Eg", "relative_intensity": null, "raman_active": true, "kinetic_energy": "La 79%"}, {"frequency_cm-1": 141, "symmetry": "B2g", "relative_intensity": null, "raman_active": true, "kinetic_energy": "La 83%"}, {"frequency_cm-1": 152, "symmetry": "Eg", "relative_intensity": null, "raman_active": true, "kinetic_energy": "O 89%"}, {"frequency_cm-1": 155, "symmetry": "Eu (⊥ c)", "relative_intensity": 2, "raman_active": false, "kinetic_energy": "O 94%"}, {"frequency_cm-1": 157, "symmetry": "A1u", "relative_intensity": null, "raman_active": false, "kinetic_energy": "O 87%"}, {"frequency_cm-1": 163, "symmetry": "B1u", "relative_intensity": null, "raman_active": false, "kinetic_energy": "Sc 34%, Ba 27%, O 22%"}, {"frequency_cm-1": 165, "symmetry": "A2g", "relative_intensity": null, "raman_active": false, "kinetic_energy": "O 73%, La 27%"}, {"frequency_cm-1": 168, "symmetry": "Eu (⊥ c)", "relative_intensity": 99, "raman_active": false, "kinetic_energy": "O 49%, La 29%, Sc 19%"}, {"frequency_cm-1": 172, "symmetry": "A1g", "relative_intensity": null, "raman_active": true, "kinetic_energy": "La 67%, O 31%"}, {"frequency_cm-1": 174, "symmetry": "Eu (⊥ c)", "relative_intensity": 7, "raman_active": false, "kinetic_energy": "O 43%, La 37%, Sc 19%"}, {"frequency_cm-1": 176, "symmetry": "Eg", "relative_intensity": null, "raman_active": true, "kinetic_energy": "O 46%, Sc 38%, La 16%"}, {"frequency_cm-1": 182, "symmetry": "Eg", "relative_intensity": null, "raman_active": true, "kinetic_energy": "O 49%, Sc 28%, La 22%"}, {"frequency_cm-1": 186, "symmetry": "A2u (∥ c)", "relative_intensity": 8, "raman_active": false, "kinetic_energy": "Sc 40%, La 37%, O 23%"}, {"frequency_cm-1": 193, "symmetry": "B1u", "relative_intensity": null, "raman_active": false, "kinetic_energy": "La 60%, Sc 27%"}, {"frequency_cm-1": 195, "symmetry": "A1g", "relative_intensity": null, "raman_active": true, "kinetic_energy": "O 76%, La 16%"}, {"frequency_cm-1": 198, "symmetry": "B2g", "relative_intensity": null, "raman_active": true, "kinetic_energy": "O 90%"}, {"frequency_cm-1": 215, "symmetry": "Eg", "relative_intensity": null, "raman_active": true, "kinetic_energy": "Sc 59%, O 29%"}, {"frequency_cm-1": 215, "symmetry": "B1g", "relative_intensity": null, "raman_active": true, "kinetic_energy": "O 90%"}, {"frequency_cm-1": 227, "symmetry": "Eu (⊥ c)", "relative_intensity": 10, "raman_active": false, "kinetic_energy": "O 91%"}, {"frequency_cm-1": 229, "symmetry": "B1u", "relative_intensity": null, "raman_active": false, "kinetic_energy": "O 83%"}, {"frequency_cm-1": 230, "symmetry": "B2u", "relative_intensity": null, "raman_active": false, "kinetic_energy": "O 87%"}, {"frequency_cm-1": 234, "symmetry": "A1g", "relative_intensity": null, "raman_active": true, "kinetic_energy": "O 87%"}, {"frequency_cm-1": 236, "symmetry": "Eg", "relative_intensity": null, "raman_active": true, "kinetic_energy": "O 75%, Sc 25%"}, {"frequency_cm-1": 247, "symmetry": "Eu (⊥ c)", "relative_intensity": 0, "raman_active": false, "kinetic_energy": "O 95%"}, {"frequency_cm-1": 252, "symmetry": "A2u (∥ c)", "relative_intensity": 10, "raman_active": false, "kinetic_energy": "O 98%"}, {"frequency_cm-1": 253, "symmetry": "A1g", "relative_intensity": null, "raman_active": true, "kinetic_energy": "Sc 53%, O 31%, La 16%"}, {"frequency_cm-1": 254, "symmetry": "B2g", "relative_intensity": null, "raman_active": true, "kinetic_energy": "Sc 61%, O 30%"}, {"frequency_cm-1": 255, "symmetry": "B1u", "relative_intensity": null, "raman_active": false, "kinetic_energy": "O 99%"}, {"frequency_cm-1": 256, "symmetry": "Eu (⊥ c)", "relative_intensity": 0, "raman_active": false, "kinetic_energy": "O 98%"}, {"frequency_cm-1": 263, "symmetry": "A2g", "relative_intensity": null, "raman_active": false, "kinetic_energy": "O 82%, Sc 16%"}, {"frequency_cm-1": 263, "symmetry": "A2u (∥ c)", "relative_intensity": 52, "raman_active": false, "kinetic_energy": "O 84%"}, {"frequency_cm-1": 270, "symmetry": "B2g", "relative_intensity": null, "raman_active": true, "kinetic_energy": "O 97%"}, {"frequency_cm-1": 276, "symmetry": "Eu (⊥ c)", "relative_intensity": 9, "raman_active": false, "kinetic_energy": "O 80%, Sc 18%"}, {"frequency_cm-1": 278, "symmetry": "A2u (∥ c)", "relative_intensity": 85, "raman_active": false, "kinetic_energy": "O 67%, Sc 25%", "motion": "stretches Sc–O"}, {"frequency_cm-1": 282, "symmetry": "Eg", "relative_intensity": null, "raman_active": true, "kinetic_energy": "O 87%"}, {"frequency_cm-1": 284, "symmetry": "A1g", "relative_intensity": null, "raman_active": true, "kinetic_energy": "O 93%"}, {"frequency_cm-1": 291, "symmetry": "B2g", "relative_intensity": null, "raman_active": true, "kinetic_energy": "O 82%, Sc 18%"}, {"frequency_cm-1": 297, "symmetry": "Eg", "relative_intensity": null, "raman_active": true, "kinetic_energy": "O 55%, Sc 45%"}, {"frequency_cm-1": 299, "symmetry": "Eu (⊥ c)", "relative_intensity": 73, "raman_active": false, "kinetic_energy": "Sc 59%, O 40%"}, {"frequency_cm-1": 314, "symmetry": "Eu (⊥ c)", "relative_intensity": 0, "raman_active": false, "kinetic_energy": "Sc 57%, O 42%"}, {"frequency_cm-1": 314, "symmetry": "Eg", "relative_intensity": null, "raman_active": true, "kinetic_energy": "O 54%, Sc 45%"}, {"frequency_cm-1": 314, "symmetry": "A1u", "relative_intensity": null, "raman_active": false, "kinetic_energy": "O 98%"}, {"frequency_cm-1": 319, "symmetry": "Eu (⊥ c)", "relative_intensity": 100, "raman_active": false, "kinetic_energy": "Sc 53%, O 46%"}, {"frequency_cm-1": 334, "symmetry": "B1u", "relative_intensity": null, "raman_active": false, "kinetic_energy": "O 92%"}, {"frequency_cm-1": 335, "symmetry": "B2u", "relative_intensity": null, "raman_active": false, "kinetic_energy": "O 89%"}, {"frequency_cm-1": 343, "symmetry": "B1g", "relative_intensity": null, "raman_active": true, "kinetic_energy": "O 96%"}, {"frequency_cm-1": 347, "symmetry": "A2u (∥ c)", "relative_intensity": 0, "raman_active": false, "kinetic_energy": "O 71%, Sc 28%"}, {"frequency_cm-1": 351, "symmetry": "A1g", "relative_intensity": null, "raman_active": true, "kinetic_energy": "O 94%"}, {"frequency_cm-1": 357, "symmetry": "A2g", "relative_intensity": null, "raman_active": false, "kinetic_energy": "O 99%"}, {"frequency_cm-1": 366, "symmetry": "Eg", "relative_intensity": null, "raman_active": true, "kinetic_energy": "O 96%"}, {"frequency_cm-1": 369, "symmetry": "B2g", "relative_intensity": null, "raman_active": true, "kinetic_energy": "O 96%"}, {"frequency_cm-1": 379, "symmetry": "B1u", "relative_intensity": null, "raman_active": false, "kinetic_energy": "Sc 81%", "motion": "stretches Sc–O"}, {"frequency_cm-1": 379, "symmetry": "Eu (⊥ c)", "relative_intensity": 4, "raman_active": false, "kinetic_energy": "O 86%"}, {"frequency_cm-1": 397, "symmetry": "A1g", "relative_intensity": null, "raman_active": true, "kinetic_energy": "Sc 70%, O 25%"}, {"frequency_cm-1": 397, "symmetry": "A2u (∥ c)", "relative_intensity": 4, "raman_active": false, "kinetic_energy": "Sc 64%, O 31%"}, {"frequency_cm-1": 400, "symmetry": "A1u", "relative_intensity": null, "raman_active": false, "kinetic_energy": "Sc 92%"}, {"frequency_cm-1": 403, "symmetry": "B2g", "relative_intensity": null, "raman_active": true, "kinetic_energy": "Sc 71%, O 22%"}, {"frequency_cm-1": 405, "symmetry": "B2u", "relative_intensity": null, "raman_active": false, "kinetic_energy": "Sc 83%"}, {"frequency_cm-1": 413, "symmetry": "B1g", "relative_intensity": null, "raman_active": true, "kinetic_energy": "Sc 83%"}, {"frequency_cm-1": 416, "symmetry": "A2g", "relative_intensity": null, "raman_active": false, "kinetic_energy": "Sc 80%"}, {"frequency_cm-1": 426, "symmetry": "B1u", "relative_intensity": null, "raman_active": false, "kinetic_energy": "O 96%"}, {"frequency_cm-1": 431, "symmetry": "A1g", "relative_intensity": null, "raman_active": true, "kinetic_energy": "O 94%", "motion": "stretches Sc–O"}, {"frequency_cm-1": 465, "symmetry": "Eg", "relative_intensity": null, "raman_active": true, "kinetic_energy": "O 99%"}, {"frequency_cm-1": 466, "symmetry": "B1u", "relative_intensity": null, "raman_active": false, "kinetic_energy": "O 84%"}, {"frequency_cm-1": 475, "symmetry": "Eu (⊥ c)", "relative_intensity": 6, "raman_active": false, "kinetic_energy": "O 99%"}, {"frequency_cm-1": 484, "symmetry": "Eg", "relative_intensity": null, "raman_active": true, "kinetic_energy": "O 97%", "motion": "stretches Sc–O"}, {"frequency_cm-1": 494, "symmetry": "Eu (⊥ c)", "relative_intensity": 19, "raman_active": false, "kinetic_energy": "O 98%", "motion": "stretches Sc–O"}, {"frequency_cm-1": 495, "symmetry": "B2g", "relative_intensity": null, "raman_active": true, "kinetic_energy": "O 71%, Sc 29%"}, {"frequency_cm-1": 499, "symmetry": "Eg", "relative_intensity": null, "raman_active": true, "kinetic_energy": "O 94%", "motion": "stretches Sc–O"}, {"frequency_cm-1": 500, "symmetry": "A1g", "relative_intensity": null, "raman_active": true, "kinetic_energy": "O 66%, Sc 31%"}, {"frequency_cm-1": 506, "symmetry": "Eu (⊥ c)", "relative_intensity": 12, "raman_active": false, "kinetic_energy": "O 98%", "motion": "stretches Sc–O"}, {"frequency_cm-1": 507, "symmetry": "Eg", "relative_intensity": null, "raman_active": true, "kinetic_energy": "O 98%", "motion": "stretches Sc–O"}, {"frequency_cm-1": 507, "symmetry": "A2u (∥ c)", "relative_intensity": 25, "raman_active": false, "kinetic_energy": "O 99%", "motion": "stretches Sc–O"}, {"frequency_cm-1": 525, "symmetry": "Eg", "relative_intensity": null, "raman_active": true, "kinetic_energy": "O 92%", "motion": "stretches Sc–O"}, {"frequency_cm-1": 526, "symmetry": "Eu (⊥ c)", "relative_intensity": 47, "raman_active": false, "kinetic_energy": "O 93%", "motion": "stretches Sc–O"}, {"frequency_cm-1": 604, "symmetry": "B2g", "relative_intensity": null, "raman_active": true, "kinetic_energy": "O 89%", "motion": "stretches Sc–O"}, {"frequency_cm-1": 635, "symmetry": "A2u (∥ c)", "relative_intensity": 4, "raman_active": false, "kinetic_energy": "O 92%", "motion": "stretches Sc–O"}, {"frequency_cm-1": 664, "symmetry": "B1u", "relative_intensity": null, "raman_active": false, "kinetic_energy": "O 85%", "motion": "stretches Sc–O"}, {"frequency_cm-1": 695, "symmetry": "Eu (⊥ c)", "relative_intensity": 0, "raman_active": false, "kinetic_energy": "O 99%", "motion": "stretches Sc–O"}, {"frequency_cm-1": 706, "symmetry": "Eg", "relative_intensity": null, "raman_active": true, "kinetic_energy": "O 100%", "motion": "stretches Sc–O"}]}, "ground_state": {"method": "r²SCAN", "program": "dft", "energy_above_hull_meV_per_atom": 0, "magnetic_order": "none"}, "notes_on_the_results": {"notes": ["The second strongest line, at 168 cm⁻¹, is 99% as strong as the strongest, so a small error could make them change places.", "The Born charges, as means over directions and each element's atoms, are 2.78 for Ba, 4.02 for La, 4.00 for Sc and −2.69 for O. A line's dipole needn't follow from the mean Born charges, since their principal values run from −3.89 to −1.94 for O."]}, "run_times": {"this_property": ["r²SCAN DFPT Γ-point phonons, permittivity and Born charges with their ground state (48 atoms, 16 k-points, further k-points of its own for the field's response): 2.5 min on 16 vCPUs (AMD EPYC)."]}}